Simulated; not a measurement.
{"formula": "Ir3In7", "space_group": "Im-3m", "property": "Bader charges", "method": {"name": "r²SCAN, with Bader's analysis of the density", "program": "our DFT code", "known_error": "In our tests on over 100 crystals, our DFT code's and VASP's mean charges of an element differed by 0.01 e in the median, and by about 0.3 e at most, in perchlorates, where our DFT code's match a calculation with all the electrons."}, "notes": ["Sites are numbered by element in the order of the structure's list, and are given only where an element's atoms differ by 0.05 e or more.", "A Bader charge is not an oxidation state: in a salt it's usually smaller, and in an alloy it also counts how the atoms share the space.", "Our own script averages the atoms' charges, and gives any maximum of the density on a bond between two like atoms of a non-metal or metalloid to those atoms.", "Electrons between the atoms, as in an electride, count as an atom's unless the density has a maximum there.", "The values leave out spin–orbit coupling."], "structure": {"cell": {"a": 9.448}, "sites": [["Ir", "12e", 0.3477, 0, 0], ["In", "12d", 0.25, 0, 0.5], ["In", "16f", 0.1586, 0.1586, 0.1586]], "relaxed_in": "r²SCAN", "starting_structure": "a calculated one from the Alexandria database"}, "values": {"mean_charges_e": {"Ir": -1.28, "In": 0.55}, "charges_of_unlike_sites_e": {"In1": 0.66, "In2": 0.46}, "mean_basin_volumes_Å3": {"Ir": 23.5, "In": 20.1}}, "ground_state": {"method": "r²SCAN", "program": "our DFT code", "energy_above_hull_meV_per_atom": 20, "magnetic_order": "none"}, "run_times": {"this_property": ["Our DFT code, r²SCAN single point with Bader charges (20 atoms, 6×6×6 k-mesh): 41 s on 4 vCPUs (Intel Xeon)."]}}